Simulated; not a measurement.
{"formula": "Cd3Te2Se", "space_group": "Cc", "property": "surface energy and band edges", "of": {"face": "(0 0 1)", "terminations": ["half a plane of Cd, with 2 Cd at 0.14 Å beneath it as cut", "half a plane of Cd, with Te2Se at 2.67 Å beneath it as cut"]}, "method": {"name": "r²SCAN+rVV10 on a slab", "program": "dft"}, "notes": ["The cut leaves half of one plane on each side, and a face that ends in a whole plane can have very different values.", "The cut breaks 5.7 Cd–Te (2.81 to 2.83 Å) and 1.9 Cd–Se (2.66 Å) bonds per nm², for the two new faces together.", "The slab's two sides differ, so its energy and stress are their means, and any pair of numbers is in the order of the terminations.", "The slab is bare and stoichiometric. A learned potential (PET-OMat) chose its cut.", "The values leave out spin–orbit coupling.", "The remaining notes are on the crystal's structure and ground state.", "Without spin–orbit coupling, a narrow gap in r²SCAN+rVV10 of a compound of Sb, Te, Hg or Tl can be too wide as well as too narrow.", "With spin–orbit coupling a gap in r²SCAN+rVV10 is usually too narrow, so it needn't be nearer the real one than the gap without."], "caution": "Some of these results are doubtful; see the notes after them.", "values": {"mean_surface_energy_J_per_m2": null, "ionisation_energy_eV": null, "electron_affinity_eV": null}, "structure": {"cell": {"a": 7.808, "b": 13.531, "c": 7.801, "beta": 109.37}, "sites": [["Cd", "4a", 0, 0.0756, 0], ["Cd", "4a", 0.0038, 0.2404, 0.5182], ["Cd", "4a", 0.0236, 0.4164, 0.0196], ["Te", "4a", 0.3831, 0.0846, 0.1373], ["Te", "4a", 0.3844, 0.2533, 0.6368], ["Se", "4a", 0.3839, 0.42, 0.138]], "relaxed_in": "r²SCAN+rVV10", "starting_structure": "a calculated one from the Alexandria database", "slab": {"atoms": 72, "thickness_A": 22.1, "surface_cell": {"a": 7.81, "b": 13.53, "gamma": 90.0}}}, "ground_state": {"method": "r²SCAN+rVV10", "program": "dft", "energy_above_hull_meV_per_atom": 7, "magnetic_order": "none"}, "notes_on_the_results": {"notes": ["As cut, the slab seems to have an electric field inside, from a polar cut or from charge that passes between its sides, and it wasn't relaxed. Another termination of this face needn't have one. Such a field tilts a slab's levels, and makes its energy depend on its thickness. So its figures are unreliable, and none is given as a value."], "on_the_method": {"known_error": "None applies, since it gives no value."}}, "run_times": {"this_property": ["The learned potential PET-OMat, first guess at the structure, which DFT may not use (12 atoms): 7 s on 4 vCPUs (Intel Xeon).", "The learned potential PET-OMat, screening and relaxations of candidate slabs, 3 runs (at most 128 atoms): from 69 s (1 face) to 6.7 min (15 faces) on 16 vCPUs, summing to 9.7 min.", "r²SCAN+rVV10 single point, 6 runs: from 31 s (24 atoms, 4 k-points, cell with vacuum) to 4.0 min (24 atoms, 24 k-points) on 4 vCPUs, summing to 9.8 min.", "r²SCAN+rVV10 single point, 12 runs: from 23 s (60 atoms, 1 k-point, cell with vacuum) to 3.8 min (72 atoms, 6 k-points, cell with vacuum) on 16 vCPUs, summing to 18 min.", "r²SCAN+rVV10 single point, 2 runs: 9 s (24 atoms, 252 k-points) and 13 s (72 atoms, 28 k-points, cell with vacuum) on one H100 GPU.", "r²SCAN+rVV10 single point, 3 runs: from 22 s (12 atoms, 36 k-points) to 60 s (24 atoms, 9 k-points, cell with vacuum) on 4 vCPUs, summing to 1.8 min.", "r²SCAN+rVV10 single point (24 atoms, 9 k-points, cell with vacuum): 15 s on 16 vCPUs (AMD EPYC).", "r²SCAN+rVV10 relaxation in a fixed cell (24 atoms, 9 k-points, cell with vacuum, 4 steps): 5 s on one H100 GPU.", "r²SCAN+rVV10 relaxation in a fixed cell (24 atoms, 9 k-points, cell with vacuum, 5 steps): 2.8 min on 4 vCPUs (Intel Xeon Platinum 8488C).", "r²SCAN+rVV10 relaxation in a fixed cell (36 atoms, 9 k-points, cell with vacuum, 5 steps): 5 s on one H100 GPU.", "r²SCAN+rVV10 relaxation in a fixed cell, 6 runs (cell with vacuum): from 59 s (24 atoms, 9 k-points, 6 steps) to 4.0 min (96 atoms, 4 k-points, 5 steps) on 16 vCPUs (Intel Xeon), summing to 13 min.", "r²SCAN+rVV10 single point with band energies, 3 runs (cell with vacuum): from 86 s (36 atoms, 9 k-points, bands at 20 k-points) to 11 min (96 atoms, 4 k-points, bands at 12 k-points) on 16 vCPUs (Intel Xeon), summing to 15 min.", "r²SCAN+rVV10 single point with band energies, 2 runs (12 atoms, bands at 1 k-point): 28 s (3×3×3 k-mesh) and 36 s (36 k-points) on 4 vCPUs (Intel Xeon).", "HSE06 single point (12 atoms, 36 k-points): 39 s on 16 vCPUs (AMD EPYC).", "HSE06 single point, 4 runs (cell with vacuum): from 80 s (24 atoms, 4 k-points) to 2.5 min (24 atoms, 9 k-points) on 16 vCPUs (Intel Xeon), summing to 6.7 min.", "Together these used 18 vCPU-hours and 32 s of an H100.", "These runs were for 5 cuts of its faces together."]}}